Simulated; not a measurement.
{"formula": "CuFe3(PO4)4", "space_group": "Pm", "property": "refractive index and optical absorption", "method": {"name": "r²SCAN+U by independent particles, moved to HSE06's gap, without excitons, local fields, phonons or spin–orbit coupling", "program": "dft", "known_error": "We have no test on magnets, and in our tests on 54 other crystals with direct gaps over 1.2 eV, it missed the refractive index measured below the gap by 3% on average."}, "notes": ["HSE06 can hold up moments and open a false gap in a compound that is really a metal, as many with one d electron or a mixed valence are.", "The onsets share the error of HSE06's gap. In our tests on 44 magnetic insulators of 3d metals, HSE06 missed the measured gap, mostly an edge of absorption, by 0.7 eV on average, and was usually too wide.", "Coordinates of k are in the reciprocal axes of the conventional cell.", "The remaining notes are on the crystal's structure and ground state.", "r²SCAN binds monovalent Cu in oxides too weakly against divalent Cu and the metal, by about 0.1 eV for each Cu atom in our test against measurement. So it makes Cu₂O unstable against CuO and Cu, though the real one is stable.", "r²SCAN+U can choose the wrong magnetic order, or give one to a crystal that really has none."], "caution": "Some of these results are doubtful; see the notes after them.", "values": {"refractive_index_at_long_wavelengths": 2.15, "electronic_permittivity": 4.63, "refractive_index_at_589_nm": 2.06, "refractive_index_at_589_nm_by_polarisation": {"along b": 1.83, "at 18° from a": 1.92, "at 17° from c": 2.49}, "birefringence_at_long_wavelengths": 0.097, "birefringence_at_589_nm": 0.657, "abbe_number": null, "onset_of_direct_absorption_at_1_per_μm_eV": 1.4, "onset_above_band_gap_eV": 0.02, "onset_of_direct_absorption_at_10_per_μm_eV": 1.58, "direct_absorption_at_589_nm_per_μm": 12, "efficiency_of_an_ideal_solar_cell_0.5_μm_thick_by_direct_absorption_percent": 32.8}, "structure": {"cell": {"a": 4.769, "b": 5.774, "c": 9.792, "beta": 90.45}, "sites": [["Cu", "1a", 0.0083, 0, -0.0003], ["Fe", "1a", 0.4121, 0, 0.4968], ["Fe", "1b", 0.5058, 0.5, 0.9535], ["Fe", "1b", 0.9098, 0.5, 0.4491], ["P", "1a", 0.554, 0, 0.8209], ["P", "1a", 0.856, 0, 0.313], ["P", "1b", 0.0636, 0.5, 0.1323], ["P", "1b", 0.3604, 0.5, 0.6311], ["O", "1a", 0.1689, 0, 0.3392], ["O", "1a", 0.2391, 0, 0.8405], ["O", "1a", 0.6174, 0, 0.6694], ["O", "1a", 0.7854, 0, 0.1622], ["O", "1b", 0.1281, 0.5, 0.2839], ["O", "1b", 0.3007, 0.5, 0.7829], ["O", "1b", 0.6728, 0.5, 0.6066], ["O", "1b", 0.7502, 0.5, 0.109], ["O", "2c", 0.2133, 0.2939, 0.0578], ["O", "2c", 0.2111, 0.2938, 0.5563], ["O", "2c", 0.7059, 0.2055, 0.8961], ["O", "2c", 0.7095, 0.2058, 0.39]], "relaxed_in": "r²SCAN+U (U = 2.5 eV on Fe)", "starting_structure": "a calculated one from the Materials Project"}, "ground_state": {"method": "r²SCAN+U", "program": "dft", "energy_above_hull_meV_per_atom": 30, "magnetic_order": "ferrimagnetic"}, "notes_on_the_results": {"notes": ["Every transition is moved up by 0.71 eV, which makes the least direct gap 1.40 eV, as in HSE06. That is also its band gap, to within 0.02 eV.", "The transition across r²SCAN+U's least direct gap, at a point near k = (0.03, 0.5, −0.36), is weak: its Kane energy 2|p|²/m is 0.06 eV, as a mean over polarisations. No transition at that point up to 3.0 eV higher has a mean Kane energy of 1 eV.", "The polarisations' onsets lie close together: their spread, from where one reaches 1 per μm to where all do, is 0.01 eV.", "Up to 8 eV, the mean ε₂, smoothed by 0.1 eV, has peaks of 2.7 at 1.6 eV and 2.7 at 4.1 eV.", "Light of 589 nm lies above the direct gap, so the index there is the real part of a complex one, which we haven't tested and which can change fast with the wavelength. The mean index doesn't rise from 656 nm to 486, where it is 2.03 and 1.93, so it has no Abbe number.", "Sunlight (AM1.5G) offers 33.5 mA/cm² above the band gap of 1.38 eV, of which a film 500 nm thick on a mirror, with no reflection at its front, absorbs 32.8. With only the radiative loss of a perfect absorber with that gap, a film's efficiency would be 32.8%. That is as uncertain as the absorption near the edge.", "The shift exceeds the gap that it corrects, so the strength of the absorption near the edge is uncertain. Where that absorption is strong, the index is uncertain too, even at long wavelengths. In a magnet one shift for all transitions is crude, and those within an ion's own shell, which colour many such crystals, are missing.", "The remaining notes are on the crystal's structure and ground state.", "The crystal has moments on Cu, which has no U, and in our tests on such compounds the gap in r²SCAN+U was typically a third of HSE06's."]}, "run_times": {"this_property": ["HSE06 single point with band energies (24 atoms, 30 k-points, bands at 8 k-points, spin-polarised): 71 s on 16 vCPUs (AMD EPYC).", "r²SCAN+U single point with independent-particle optics (24 atoms, 168 k-points, 84-point k-mesh for the optics, 171 bands, k·p interpolation between the k-points, spin-polarised): 89 s on 16 vCPUs (AMD EPYC).", "r²SCAN+U single point with independent-particle optics (24 atoms, 168 k-points, 1 k-point for the optics, 45 empty bands, spin-polarised): 90 s on 16 vCPUs (AMD EPYC).", "Together these used 67 vCPU-minutes."]}}